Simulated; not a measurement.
{"formula": "Nb5Ge3", "space_group": "I4/mcm", "property": "core-level shift in X-ray photoemission", "of": {"line": "Ge 3d", "reference": "germanium, in space group 227"}, "method": {"name": "r²SCAN without spin–orbit coupling, with a core electron lifted to the Fermi level on one atom in a supercell of 48 atoms, and the valence electrons relaxed (ΔSCF). Our own script subtracts the reference crystal's result", "program": "VASP 6.6.1, with our DFT code and pydefect 0.10.1 for a charged supercell's images", "known_error": "In our tests on 43 lines of metals it missed the measured shifts by 0.3 eV on average, and Pd's and Pt's in intermetallics were about 0.6 too high."}, "notes": ["The reference is counted from its valence band's top, so the shift is higher than it would be from its Fermi level, by up to its gap. The reference's hole is corrected for its periodic images, and that is subtracted with it.", "The sites of Ge are numbered as the structure lists them, and a value without a site is the mean over its atoms.", "A positive shift is a higher binding energy than the reference's. The initial-state part is from the level's depth in the ground state, and the screening part is positive where the hole is screened less well than in the reference. Satellites, vibrations and surfaces are left out.", "The level's depth is from the crystal's own cell, and the screening part from two runs of the supercell with the same settings, with the hole and without. There the hole's atom is a species of its own, and the others may have softer PAW files.", "The reference was calculated at its measured structure."], "caution": "The crystal's structure or ground state is in some doubt; see the notes after the results.", "structure": {"cell": {"a": 10.188, "c": 5.138}, "sites": [["Nb", "4b", 0, 0.5, 0.25], ["Nb", "16k", 0.0758, 0.2222, 0], ["Ge", "4a", 0, 0, 0.25], ["Ge", "8h", 0.1654, 0.6654, 0]], "relaxed_in": "r²SCAN", "starting_structure": "a calculated one from the Materials Project"}, "values": {"binding_energy_from_the_fermi_level_eV": 28.61, "binding_energy_shift_eV": -0.75, "initial_state_part_eV": -0.5, "screening_part_eV": -0.26, "binding_energy_from_the_fermi_level_by_site_eV": {"Ge1": 28.77, "Ge2": 28.52}, "binding_energy_shift_by_site_eV": {"Ge1": -0.59, "Ge2": -0.84}, "initial_state_part_by_site_eV": {"Ge1": -0.32, "Ge2": -0.58}, "screening_part_by_site_eV": {"Ge1": -0.27, "Ge2": -0.25}, "counted_from": "the Fermi level", "reference_counted_from": "the valence band's top"}, "ground_state": {"method": "r²SCAN", "program": "our DFT code", "energy_above_hull_meV_per_atom": 13, "magnetic_order": "none"}, "notes_on_the_results": {"notes": ["The remaining notes are on the crystal's structure and ground state.", "The crystal lies 13 meV per atom above another structure of this formula, one from Alexandria in space group I4/mcm too but with its atoms arranged differently."]}, "run_times": {"this_property": ["Our DFT code, r²SCAN DFPT permittivity and Born charges with their ground state (2 atoms, 9×9×9 k-mesh, 9×9×9 k-mesh for the density and further k-points of its own for the field's response): 6 s on 4 vCPUs (AMD EPYC).", "pydefect, image-charge correction: 3 s on 4 vCPUs (AMD EPYC).", "Its runs, timed or not, include those on its reference."]}}